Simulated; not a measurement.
{"formula": "KNaLi2(SO4)2", "space_group": "P2_12_12_1", "property": "spin–orbit splittings at the band edges", "method": {"name": "r²SCAN with spin–orbit coupling", "program": "dft", "known_error": "In our tests on 11 semiconductors with no atom heavier than tellurium, r²SCAN's split-off energies were typically 5% under the measured ones (in Carrier and Wei, arXiv:cond-mat/0403409), while its gaps are usually too narrow, and its spin splittings have had only one test against measurement (Sakano et al., arXiv:1205.3005)."}, "notes": ["The bands, and so the gap, were made self-consistent with spin–orbit coupling, with no atom moved.", "Coordinates of k are in the reciprocal axes of the conventional cell.", "The remaining notes are on the crystal's structure and ground state.", "The gap in r²SCAN is typically 20 to 30% too narrow, by our tests."], "structure": {"cell": {"a": 4.918, "b": 7.747, "c": 18.937}, "sites": [["K", "4a", 0.0014, 0.0539, 0.072], ["Na", "4a", 0.0169, 0.2524, 0.2746], ["Li", "4a", 0.0068, 0.7457, 0.9097], ["Li", "4a", 0.0363, 0.1014, 0.8604], ["S", "4a", 0.0091, 0.549, 0.0589], ["S", "4a", 0.0342, 0.9675, 0.7077], ["O", "4a", 0.0189, 0.0702, 0.5183], ["O", "4a", 0.1078, 0.2004, 0.4042], ["O", "4a", 0.1335, 0.8091, 0.6718], ["O", "4a", 0.1317, 0.8897, 0.419], ["O", "4a", 0.1323, 0.1209, 0.6682], ["O", "4a", 0.1523, 0.9731, 0.7795], ["O", "4a", 0.1955, 0.4628, 0.5763], ["O", "4a", 0.2336, 0.532, 0.2896]], "relaxed_in": "r²SCAN", "starting_structure": "a calculated one from the Materials Project"}, "values": {"r²SCAN_gap_without_the_coupling_eV": 6.19, "r²SCAN_gap_with_the_coupling_eV": 6.19, "valence_top_at": "zone-boundary point k = (0.5, 0, 0)", "conduction_bottom_at": "Γ", "valence_spin_splitting_meV": 0, "conduction_spin_splitting_meV": 0, "conduction_spin_splitting_coefficient_α_eV_Å": "under 0.05"}, "ground_state": {"method": "r²SCAN", "program": "dft", "energy_above_hull_meV_per_atom": 0, "magnetic_order": "none"}, "notes_on_the_results": {"notes": ["Without the coupling, neither edge is a threefold level that lies clear of the other bands, so no split-off energy is given.", "Spins at the valence edge: the band's two branches lie within 1 meV of each other. At the zone-boundary point k = (0.5, 0, 0) the level is fourfold, or nearly, so no one linear coefficient describes it.", "Spins at the conduction edge: the band's two branches lie within 1 meV of each other. Near Γ they have no splitting that is linear in k, or one with a coefficient under 0.05 eV Å."]}, "run_times": {"this_property": ["r²SCAN+SOC single point with band energies (56 atoms, 18 k-points, with a search for the band edges over many further k-points): 5.8 min on 16 vCPUs (AMD EPYC)."]}}